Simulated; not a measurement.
{"material": "amorphous SiO₂/largely crystalline HfO₂ with an oxide layer of 75% Y and 25% Sc", "family": "dipole layers between amorphous silica and largely crystalline hafnia", "design": {"dopant": "Y", "codopant": "Sc", "share": 25}, "added_cations_1e14_per_cm2": {"Sc": 1.81, "Y": 5.44}, "method": "Learned potentials made this structure. NEP89 quenched the two films, and PET-MAD relaxed them, and then, with every mass set to 25 u, melted the middle of the stack at 5000 K, held it at 3200 K for 4.5 ps, cooled it to 1400 K in 9 ps and then to 100 K, and relaxed it. r²SCAN at 500 eV (PAW, Γ point, dipole correction) then relaxed it for up to 12 steps, towards 0.12 eV/Å. Atoms tagged 0 stayed where the potentials put them, and those tagged 2 moved as one body. The undoped stacks' and crystalline oxides' values were calculated beforehand in the DFT code, with the same PAW files. A threshold shift is the vacuum step of a blank, which is the same stack with a layer of HfO₂, less this stack's.", "check_against_measurements": "This method missed its check: for six elements, differences between mean shifts were 0.32 V off, where 0.25 was allowed and predicting no change gives 0.44. That supports a large change's direction, and not its size. The other quantities are unchecked. Measured with Sc alone, in other stacks: −0.05 V for a whole film of its oxide, with fixed charge taken out (Adachi et al., ECS Transactions 11(4), 157, 2007). Measured with Y alone, in other stacks: −0.14 V for 0.1 nm of its oxide, and −0.22 V for 0.7 nm (Zheng et al., IEEE Transactions on Electron Devices, 2022).", "limits": "There is no silicon channel, gate metal or fixed charge, and the layer was put at the interface by hand. The potentials have no explicit long-range electrostatics. PET-MAD's energies favour large dipoles more than r²SCAN's do, so it probably exaggerates differences between layers. The slab's free faces can set its gap. The melt's height is fixed by an assumed volume for each oxide, which the added thickness mostly repeats.", "note": "This is one small glass. Its step scatters from glass to glass by 0.6 to 1.2 V, depending on the layer, so only the mean of many is a prediction. A state's shares are as the DFT code divides it among the atoms, and another division would give other shares.", "zero_of_the_shifts": "The blank only adds HfO₂ to HfO₂, which should shift nothing, yet its vacuum step lies 0.26 ± 0.05 V from that of the stack with no layer, for an unknown cause. So the zero of these shifts is unsure by about that much, and those from the blank were mostly more negative than the measured ones.", "threshold_shift_of_all_cells_V": {"mean": -0.371, "standard_error": 0.071, "cells": 128, "mean_from_the_stack_with_no_layer": -0.106}, "r2SCAN": {"vacuum_step_hafnia_less_silica_eV": -1.466, "slab_gap_eV": 3.876, "highest_filled_state_shares": {"O": 0.94, "Si": 0.0, "Hf": 0.05, "Sc": 0.0, "Y": 0.0}, "lowest_empty_state_shares": {"O": 0.4, "Si": 0.0, "Hf": 0.6, "Sc": 0.0, "Y": 0.0}, "threshold_shift_V": -0.229, "largest_force_left_eV_per_angstrom": 0.117, "dopants": {"Sc": {"effective_coordination_number": 3.92, "oxygen_bond_angstrom": 1.991, "share_of_its_oxygens_on_Si": 0.5, "share_of_its_oxygens_on_Hf": 0.38}, "Y": {"effective_coordination_number": 5.0, "oxygen_bond_angstrom": 2.268, "share_of_its_oxygens_on_Si": 0.35, "share_of_its_oxygens_on_Hf": 0.65}}, "Si_O_Si_bridges": 44, "oxygens_on_one_Si": 9, "O_O_bonds": 0}, "structure_from_the_learned_potentials": {"cell_angstrom": [10.5, 10.5, 29.0], "elements": "O O O O O Si Si O O O O O O O Si O O Si O O O Si Si Si Si O O Si O O O Si O Si O O O O O O O Si O O O Si O Si O O Si Si O O Si O Si O O Si Si O O O Si O Si O O Si O Si O O O O Hf Hf O Hf Hf O O O O O O O O Hf O O Hf Hf O Hf O Hf Hf O O O Hf O Hf Hf O Hf O Hf O O O O Hf O Hf Hf O Hf O Hf O Hf O O O O O O O O O O O O O O O Hf Hf Hf O O Sc O Y O O O Y O O O O Y Y O O O O Y Y Sc", "tags": "00010000110000011110000101110100111110010010011010111110110100111001111021121221221111122221212221111121122211212212122211121112221211222121211211111111111111111111", "positions_angstrom": [[8.595, 2.858, 5.294], [7.49, 2.323, 7.604], [4.572, 2.184, 7.888], [5.374, 6.462, 11.539], [8.938, 7.068, 8.545], [7.246, 3.088, 6.195], [4.482, 1.883, 6.299], [7.182, 4.684, 6.477], [7.596, 3.552, 11.715], [4.874, 0.108, 9.47], [0.291, 10.341, 7.958], [3.583, 8.041, 5.842], [9.866, 8.601, 6.252], [5.073, 6.066, 6.406], [10.054, 2.414, 5.896], [10.08, 4.121, 11.67], [2.861, 5.887, 12.067], [4.471, 1.678, 9.414], [2.96, 1.752, 10.074], [5.875, 2.416, 5.615], [7.478, 7.368, 6.444], [3.532, 6.531, 6.446], [8.811, 2.454, 8.526], [5.611, 7.973, 11.009], [6.568, 6.095, 6.98], [8.75, 3.807, 9.353], [2.667, 9.777, 10.678], [2.3, 0.766, 11.252], [2.935, 6.519, 7.966], [3.719, 4.953, 9.796], [10.207, 0.818, 5.558], [3.209, 9.513, 6.429], [4.952, 4.109, 12.053], [9.885, 8.585, 14.585], [6.189, 10.111, 14.677], [0.705, 0.658, 11.622], [8.99, 1.157, 9.452], [2.65, 5.409, 5.632], [6.499, 6.269, 8.601], [5.658, 2.392, 10.262], [4.184, 0.282, 6.054], [2.167, 3.931, 6.173], [1.225, 5.368, 10.098], [8.343, 9.506, 8.071], [10.048, 2.59, 7.506], [7.712, 6.807, 9.571], [6.087, 1.949, 12.933], [9.527, 10.202, 8.968], [8.264, 5.873, 10.753], [0.786, 3.398, 5.47], [4.199, 5.358, 11.296], [2.478, 2.608, 13.42], [9.843, 9.409, 10.357], [4.468, 8.068, 9.863], [1.225, 4.946, 11.772], [2.064, 4.099, 7.808], [3.747, 9.441, 9.504], [3.021, 1.226, 12.636], [1.741, 9.798, 5.834], [8.723, 4.342, 10.848], [8.673, 8.107, 7.276], [3.147, 9.31, 8.032], [0.654, 5.715, 13.103], [5.488, 9.1, 12.116], [10.011, 10.035, 11.882], [3.262, 2.797, 5.768], [2.335, 5.307, 8.878], [7.092, 8.085, 10.338], [8.61, 0.099, 12.446], [6.062, 2.991, 11.698], [10.487, 8.904, 13.03], [0.245, 10.005, 6.368], [3.972, 2.917, 23.64], [5.459, 3.569, 20.002], [1.006, 1.741, 17.453], [1.53, 2.917, 23.7], [8.424, 0.847, 19.65], [2.68, 4.666, 23.274], [9.18, 8.166, 21.686], [4.646, 9.224, 15.676], [0.091, 6.415, 22.176], [9.22, 9.921, 23.636], [5.221, 6.8, 19.888], [2.08, 2.863, 20.122], [10.267, 4.671, 15.856], [5.163, 9.51, 19.842], [2.742, 10.36, 19.165], [9.22, 2.92, 23.638], [6.778, 2.918, 23.693], [2.679, 1.166, 23.274], [6.46, 1.168, 21.875], [8.119, 3.84, 18.17], [7.926, 4.668, 23.267], [1.305, 1.227, 19.369], [1.53, 9.914, 23.699], [0.093, 2.918, 22.17], [9.182, 1.174, 21.682], [9.838, 2.97, 17.149], [4.671, 0.412, 18.374], [6.34, 1.996, 16.435], [4.099, 8.139, 17.564], [8.978, 2.37, 15.448], [2.679, 8.165, 23.276], [3.702, 0.261, 16.576], [6.196, 3.127, 18.107], [5.341, 6.418, 22.166], [6.455, 4.668, 21.876], [7.926, 8.167, 23.268], [8.02, 9.343, 19.302], [4.334, 6.216, 16.892], [3.932, 1.168, 21.688], [10.032, 9.966, 15.443], [6.779, 6.419, 23.691], [3.972, 9.92, 23.645], [9.675, 8.107, 19.484], [3.931, 8.172, 21.689], [6.428, 8.026, 18.794], [7.929, 1.168, 23.265], [1.208, 1.167, 21.884], [0.095, 9.916, 22.169], [0.045, 6.394, 20.177], [9.235, 4.875, 19.57], [6.437, 6.872, 17.12], [5.342, 2.918, 22.167], [5.269, 4.446, 16.814], [10.452, 10.122, 19.997], [9.891, 2.635, 19.855], [1.206, 4.669, 21.888], [1.532, 6.416, 23.706], [3.975, 6.418, 23.642], [0.374, 7.748, 17.95], [6.78, 9.919, 23.694], [6.12, 9.699, 17.311], [3.056, 5.669, 18.509], [9.177, 4.674, 21.683], [3.928, 4.672, 21.686], [9.22, 6.417, 23.647], [6.567, 1.325, 19.096], [1.208, 8.162, 21.887], [0.806, 6.127, 16.82], [5.341, 9.919, 22.17], [3.547, 3.99, 19.565], [2.844, 9.138, 14.716], [6.457, 8.169, 21.877], [6.979, 6.702, 15.18], [8.189, 6.697, 19.222], [7.854, 0.374, 16.068], [8.351, 8.068, 14.692], [1.228, 2.143, 14.353], [0.385, 7.433, 15.19], [3.295, 8.069, 19.578], [8.979, 1.118, 17.816], [0.175, 4.699, 18.234], [1.962, 3.526, 12.167], [4.912, 7.162, 15.044], [5.674, 3.325, 14.838], [2.257, 7.12, 13.927], [4.106, 2.402, 18.332], [7.394, 4.883, 14.51], [3.638, 3.202, 14.341], [2.561, 6.053, 15.863], [9.475, 4.02, 14.002], [1.633, 0.419, 15.604], [6.655, 10.487, 12.811]]}, "structure_after_r2SCAN": {"cell_angstrom": [10.5, 10.5, 29.0], "elements": "O O O O O Si Si O O O O O O O Si O O Si O O O Si Si Si Si O O Si O O O Si O Si O O O O O O O Si O O O Si O Si O O Si Si O O Si O Si O O Si Si O O O Si O Si O O Si O Si O O O O Hf Hf O Hf Hf O O O O O O O O Hf O O Hf Hf O Hf O Hf Hf O O O Hf O Hf Hf O Hf O Hf O O O O Hf O Hf Hf O Hf O Hf O Hf O O O O O O O O O O O O O O O Hf Hf Hf O O Sc O Y O O O Y O O O O Y Y O O O O Y Y Sc", "tags": "00010000110000011110000101110100111110010010011010111110110100111001111021121221221111122221212221111121122211212212122211121112221211222121211211111111111111111111", "positions_angstrom": [[8.595, 2.858, 5.294], [7.49, 2.323, 7.604], [4.572, 2.184, 7.888], [5.404, 6.462, 11.479], [8.938, 7.068, 8.545], [7.246, 3.088, 6.195], [4.482, 1.883, 6.299], [7.182, 4.684, 6.477], [7.564, 3.617, 11.667], [4.866, 0.129, 9.498], [0.291, 10.341, 7.958], [3.583, 8.041, 5.842], [9.866, 8.601, 6.252], [5.073, 6.066, 6.406], [10.054, 2.414, 5.896], [10.061, 4.209, 11.645], [2.859, 6.024, 12.007], [4.465, 1.7, 9.403], [2.939, 1.804, 9.993], [5.875, 2.416, 5.615], [7.478, 7.368, 6.444], [3.532, 6.531, 6.446], [8.811, 2.454, 8.526], [5.599, 7.987, 10.986], [6.568, 6.095, 6.98], [8.751, 3.824, 9.33], [2.652, 9.839, 10.682], [2.28, 0.858, 11.188], [2.935, 6.519, 7.966], [3.699, 4.94, 9.801], [10.207, 0.818, 5.558], [3.209, 9.513, 6.429], [4.931, 4.154, 12.056], [9.854, 8.79, 14.472], [6.243, 10.26, 14.508], [0.68, 0.8, 11.477], [8.978, 1.155, 9.446], [2.65, 5.409, 5.632], [6.499, 6.269, 8.601], [5.646, 2.44, 10.231], [4.184, 0.282, 6.054], [2.167, 3.931, 6.173], [1.197, 5.461, 10.039], [8.343, 9.506, 8.071], [10.048, 2.59, 7.506], [7.7, 6.838, 9.563], [6.07, 2.015, 12.896], [9.527, 10.202, 8.968], [8.251, 5.916, 10.747], [0.786, 3.398, 5.47], [4.174, 5.407, 11.285], [2.407, 2.736, 13.333], [9.864, 9.417, 10.346], [4.428, 8.089, 9.873], [1.176, 5.084, 11.701], [2.064, 4.099, 7.808], [3.727, 9.47, 9.511], [2.992, 1.369, 12.549], [1.741, 9.798, 5.834], [8.71, 4.383, 10.814], [8.673, 8.107, 7.276], [3.147, 9.31, 8.032], [0.571, 5.986, 12.913], [5.476, 9.101, 12.104], [10.035, 10.16, 11.811], [3.262, 2.797, 5.768], [2.335, 5.307, 8.878], [7.071, 8.131, 10.298], [8.629, 0.209, 12.358], [6.044, 3.043, 11.66], [10.592, 9.096, 12.971], [0.245, 10.005, 6.368], [3.889, 3.309, 23.346], [5.383, 3.964, 19.727], [0.978, 2.083, 17.258], [1.447, 3.308, 23.406], [8.375, 1.215, 19.374], [2.596, 5.058, 22.98], [9.096, 8.557, 21.392], [4.586, 9.538, 15.46], [0.008, 6.807, 21.882], [9.137, 10.313, 23.342], [5.1, 7.166, 19.563], [2.053, 3.278, 19.897], [10.42, 4.936, 15.699], [5.094, 9.906, 19.58], [2.692, 10.743, 18.888], [9.136, 3.312, 23.344], [6.695, 3.31, 23.399], [2.595, 1.557, 22.979], [6.376, 1.56, 21.581], [8.064, 4.205, 17.942], [7.842, 5.059, 22.973], [1.275, 1.626, 19.168], [1.447, 10.306, 23.405], [0.01, 3.309, 21.876], [9.099, 1.566, 21.388], [9.844, 3.323, 16.982], [4.64, 0.822, 18.1], [6.214, 2.312, 16.245], [4.016, 8.486, 17.286], [8.895, 2.763, 15.281], [2.596, 8.556, 22.982], [3.669, 0.605, 16.326], [6.151, 3.512, 17.874], [5.258, 6.81, 21.872], [6.372, 5.06, 21.582], [7.843, 8.559, 22.974], [7.988, 9.721, 19.016], [4.29, 6.578, 16.609], [3.848, 1.56, 21.394], [9.892, 10.176, 15.326], [6.696, 6.81, 23.397], [3.889, 10.312, 23.351], [9.675, 8.517, 19.188], [3.847, 8.564, 21.395], [6.361, 8.431, 18.522], [7.845, 1.56, 22.971], [1.124, 1.559, 21.59], [0.011, 10.307, 21.875], [-0.045, 6.795, 19.905], [9.111, 5.327, 19.297], [6.375, 7.281, 16.844], [5.258, 3.309, 21.873], [5.218, 4.81, 16.59], [10.416, 10.489, 19.727], [9.89, 2.926, 19.547], [1.122, 5.06, 21.594], [1.449, 6.807, 23.412], [3.892, 6.81, 23.348], [0.588, 8.142, 17.819], [6.697, 10.31, 23.4], [6.052, 10.062, 17.102], [2.823, 6.012, 18.11], [9.094, 5.066, 21.389], [3.845, 5.064, 21.392], [9.137, 6.809, 23.353], [6.523, 1.722, 18.856], [1.124, 8.554, 21.593], [0.96, 6.415, 16.724], [5.258, 10.31, 21.876], [3.468, 4.393, 19.256], [2.771, 9.422, 14.548], [6.374, 8.561, 21.583], [6.876, 7.038, 14.894], [8.155, 7.119, 18.889], [7.813, 0.787, 15.819], [8.364, 8.208, 14.345], [1.147, 2.239, 14.21], [0.359, 7.683, 15.127], [3.166, 8.521, 19.278], [8.939, 1.465, 17.555], [0.108, 5.048, 18.081], [1.946, 3.688, 12.089], [4.845, 7.485, 14.794], [5.563, 3.629, 14.641], [2.141, 7.454, 13.685], [4.031, 2.798, 18.077], [7.294, 5.199, 14.341], [3.532, 3.352, 14.275], [2.574, 6.342, 15.541], [9.376, 4.437, 13.923], [1.548, 0.617, 15.519], [6.67, 10.552, 12.651]]}, "run_times": ["melt and quench of 2 cells with the learned potential PET-MAD, 64 runs (164 atoms): 2,374 to 6,176 s each on 4 vCPUs (AMD EPYC, Intel Xeon).", "r²SCAN relaxation, 128 runs (164 atoms): 116 to 1,543 s each on 16 vCPUs (AMD EPYC, Intel Xeon).", "HSE06 single point, 4 runs (164 atoms): 417 to 856 s each on 16 vCPUs (AMD EPYC, Intel Xeon)."]}